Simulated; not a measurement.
{"formula": "Ag2CuGeS4", "space_group": "I-4", "property": "surface energy and work function", "of": {"face": "(1 1 0)", "terminations": ["half a plane of S, with AgCu at 0.18 Å beneath it as cut", "half a plane of S, with S at 1.67 Å and AgGe at 1.81 Å beneath it as cut"]}, "method": {"name": "r²SCAN on a slab", "program": "dft", "known_error": "In our r²SCAN tests, work functions were 0.2 eV too low on average and up to 0.7 (37 faces of 16 crystals), and five elements' mean surface energies within 21% of measurement; compounds' are untested."}, "notes": ["The surface stress is rough: in our test on one face of a metal, it went from 0.8 to 1.9 N/m with the mesh and the thickness.", "The cut leaves half of one plane on each side, and a face that ends in a whole plane can have very different values.", "The cut breaks 7.2 Ag–S (2.51 to 2.53 Å), 3.6 Cu–S (2.27 Å) and 1.2 Ge–S (2.24 Å) bonds per nm², for the two new faces together.", "The slab's two sides differ, so its energy and stress are their means, and any pair of numbers is in the order of the terminations.", "The slab is bare and stoichiometric. A learned potential (PET-OMat) chose its cut and starting positions, from which r²SCAN relaxed it, with its middle held. A reconstruction may have been missed, and no other thickness was tried."], "caution": "Some of these results are doubtful; see the notes after them.", "structure": {"cell": {"a": 5.63, "c": 10.469}, "sites": [["Ag", "2a", 0, 0, 0], ["Ag", "2c", 0, 0.5, 0.25], ["Cu", "2b", 0, 0, 0.5], ["Ge", "2d", 0, 0.5, 0.75], ["S", "8g", 0.2098, 0.2539, 0.6252]], "relaxed_in": "r²SCAN", "starting_structure": "a calculated one from the Alexandria database", "slab": {"atoms": 48, "thickness_A": 11.9, "surface_cell": {"a": 6.58, "b": 13.04, "gamma": 103.6}}}, "values": {"mean_surface_energy_J_per_m2": 0.54, "work_function_eV": [5.46, 6.37], "mean_tensile_surface_stress_averaged_over_directions_N_per_m": 0.4, "outer_atoms_move_out_from_slab_middle_A": [{"S": 0.35}, {"S": -0.22}]}, "ground_state": {"method": "r²SCAN", "program": "dft", "energy_above_hull_meV_per_atom": 18, "magnetic_order": "none", "kind_of_order_is_decided_in_this_method": false}, "notes_on_the_results": {"notes": ["Relaxing forms new Cu–S bonds of 2.22 Å in place of severed ones.", "It moves Cu atoms by up to 1.7 Å, so the values are of a face that has rearranged, and may no longer end as it was cut.", "Another cut of this face gives 0.47 J/m², as the mean of its two sides.", "Another cut of this face gives 0.57 J/m².", "The remaining notes are on the crystal's structure and ground state.", "The magnetic order is undecided, since the lowest states are too close to rank with confidence."]}, "run_times": {"this_property": ["The learned potential PET-OMat, first guess at the structure, which DFT may not use (8 atoms): 7 s on 4 vCPUs (AMD EPYC).", "The learned potential PET-OMat, screening and relaxations of candidate slabs, 3 runs (at most 112 atoms): from 61 s (1 face) to 6.1 min (14 faces) on 16 vCPUs (AMD EPYC), summing to 8.5 min.", "r²SCAN relaxation in a fixed cell, 6 runs (cell with vacuum): from 63 s (24 atoms, 42 k-points, 5 steps) to 5.5 min (48 atoms, 18 k-points, 7 steps) on 16 vCPUs (Intel Xeon), summing to 15 min.", "r²SCAN single point, 12 runs: from 42 s (8 atoms, 1,377 k-points) to 5.0 min (48 atoms, 45 k-points, cell with vacuum) on 16 vCPUs (Intel Xeon), summing to 28 min.", "Together these used 14 vCPU-hours.", "These runs were for 6 cuts of its faces together."]}}